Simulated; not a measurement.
{"formula": "BaAl2(P2O7)2", "space_group": "P-1", "property": "point defect", "of": {"defect": "Ba vacancy"}, "method": {"name": "r²SCAN supercell at one k-point, searched from several starting structures in PBEsol, corrected for its size, and set against HSE06's band edges", "program": "VASP 6.6.1, with our DFT code for the band edges and the permittivity, and pydefect 0.10.1 for the correction", "known_error": "This sort of defect wasn't checked systematically, but donors' levels deeper than 0.1 eV were 0.4 eV from measured ones on average, and anion vacancies' 0.6 eV, and localised holes were up to 0.8 eV too deep; formation energies were 0.5 eV off for Schottky and Frenkel pairs, nearly all in halides, and a like calculation of neutral oxygen vacancies was 0.8 eV off."}, "notes": ["Charges from +2 to −2 were calculated, in a supercell of 84 atoms whose images lie 9.6 Å apart. There, at one mean-value k-point, away from Γ, VASP relaxed 46 defect structures with PBEsol, and then, with r²SCAN, the best at each charge that the defect held. A relaxation stops, often at its first step in the second functional, once it is predicted to gain under 4 meV more in the first or 8 meV in the second, and that gain is counted. One that runs out of steps may have up to 50 meV left. The size correction (after Kumagai and Oba) uses a static permittivity of 5.5 to 7.7 by axis.", "The remaining notes are on the crystal's structure and ground state.", "The gap in r²SCAN is typically 20 to 30% too narrow, by our tests."], "caution": "Some of these results are doubtful; see the notes after them.", "structure": {"cell": {"a": 6.041, "b": 6.088, "c": 7.778, "alpha": 96.59, "beta": 102.3, "gamma": 104.67}, "sites": [["Ba", "1a", 0, 0, 0], ["Al", "2i", 0.3775, 0.6907, 0.2293], ["P", "2i", 0.1808, 0.4648, 0.8073], ["P", "2i", 0.4881, 0.2444, 0.3372], ["O", "2i", 0.0747, 0.6762, 0.2627], ["O", "2i", 0.2259, 0.6382, 0.9772], ["O", "2i", 0.2464, 0.6144, 0.6593], ["O", "2i", 0.3238, 0.3692, 0.2371], ["O", "2i", 0.3328, 0.3001, 0.8288], ["O", "2i", 0.4293, 0.0077, 0.2225], ["O", "2i", 0.4789, 0.2409, 0.5271]], "relaxed_in": "r²SCAN", "starting_structure": "a guess, made by putting other elements into another crystal's structure, and relaxing or resizing it with learned potentials"}, "values": {"host_band_gap_eV": 7.47, "stable_charges": [0, -1, -2], "transition_levels": [{"charges": "0/-1", "above_valence_band_eV": null, "below_conduction_band_eV": null}, {"charges": "-1/-2", "above_valence_band_eV": 2.33, "below_conduction_band_eV": 5.15, "kind": "hole localised at the defect"}], "formation_energy_with_fermi_level_at_valence_band_top_eV": {"+2": 4.1, "0": 3.79, "-1": 4.05, "-2": 6.38}, "formation_energy_with_fermi_level_in_mid_gap_eV": -1.1, "growth_for_these_energies": {"favours_the_defect": "most", "chemical_potentials_from_elements_at_0_K_eV": {"Ba": -8.01}, "in_equilibrium_with": ["O₂ gas at 1000 K and 1 bar", "solid AlPO₄ from the Materials Project", "solid AlP₃O₉ from the Materials Project"]}, "opposite_growth": {"chemical_potentials_from_elements_at_0_K_eV": {"Ba": -4.63}, "in_equilibrium_with": ["elemental P", "solid AlPO₄ from the Materials Project", "solid Ba₂P₂O₇ from the Materials Project"], "adds_to_formation_energy_eV": 3.38}, "unpaired_electrons": {"0": 0, "-1": 1, "-2": 0}, "capture_of_a_carrier": {"charge_before": -1, "captures": "electron", "zero_phonon_line_eV": 5.15, "relaxation_energy_eV": 1.54, "mean_phonon_energy_meV": 80, "huang_rhys_factor": 19.2, "classical_barrier_to_nonradiative_capture_eV": 2.11, "emission_peak_if_radiative_eV": 3.61, "emission_width_at_300_K_eV": 0.87}}, "ground_state": {"method": "r²SCAN", "program": "our DFT code", "energy_above_hull_meV_per_atom": 0, "magnetic_order": "none"}, "notes_on_the_results": {"notes": ["Aligned by the mean electrostatic potential, HSE06's valence-band top lies 0.88 eV below r²SCAN's, and its conduction-band bottom 0.27 eV above r²SCAN's, whose gap is 6.32 eV with the supercell's settings. Unless it is said below, a deep level stays put while those edges move, so its depth changes by that edge's shift.", "The level (0/−1) isn't settled, since if the localised hole comes out too deep, it comes out too near the valence band. The crossing (0/−2) doesn't depend on that, and lies 1.30 eV above the valence-band top. At the level (−1/−2) the hole is localised on a pair of O that were 2.51 Å apart. Its energy is taken from the orbital that it empties, in the distorted cell with that orbital filled, since r²SCAN would spread it out, and moves with the valence-band top from r²SCAN to HSE06. No positive state was found to be stable in the gap (though the crossing (+2/0) lies only 0.16 eV inside the valence band).", "At a charge of −2, its 10 nearest O (at first 2.75 to 3.04 Å away) move about 0.05 Å outwards. At a charge of 0, one O atom nearby moves 2.4 Å, and then has 1 O at 1.48 Å and 1 P at 1.66 Å, while one other O atom moves 2.4 Å towards the site. At a charge of −1 the defect has the localised hole. It is shared by two O, which close from 2.51 to 2.32 Å and hold 46% and 42% of its orbital. Farther out, one Ba at 3.68 Å moves most, by 0.31 Å.", "At a charge of +2 it or the atoms near it can rearrange, but the best such structure that was found misses being stable by 0.32 eV where it comes nearest: one O atom nearby moves 2.4 Å, and then has 1 O at 1.46 Å and 1 P at 1.66 Å, while one other O atom moves 2.4 Å towards the site.", "At a charge of −1 the defect can capture an electron from the conduction-band bottom, which frees 5.15 eV. The atoms then move, by 4.2 amu^½ Å in mass-weighted distance, and give 1.54 eV to phonons, so the emission peaks at 3.61 eV. Of that relaxation, 0.50 eV is the correction for the cell's size, mostly for the ions' polarisation beyond it. The motion and its forces are only those within the cell. By the forces that set off that motion, the phonons' mean energy is 80 meV, and so the Huang–Rhys factor is 19. That makes the band 0.83 eV wide at half its height in the cold, and 0.87 eV at 300 K. The two states' parabolas cross 2.1 eV up, which is the classical barrier to capture without light. Any error in HSE06's gap passes into these energies. Stiff modes rule the phonons' mean energy, so the Huang–Rhys factor is a lower bound. The electron is taken from its band's edge, though by this method it first traps itself in this crystal, by 0.94 eV, which would lower the zero-phonon line by as much. In our tests in GaN, this method's emission peaks were 0.15 to 0.9 eV too low.", "At a charge of +1 at least one starting structure didn't settle, or rearranged the whole cell, and is left out. At a charge of 0 or above, the vacancy's holes can bond the anions around it in many ways. So further starting structures brought those anions together, or moved one towards the empty site. The most promising new structures, if any, were also relaxed in r²SCAN, and count where it finds them clearly lower. A still lower one isn't ruled out.", "These further numbers aren't settled. A state at a charge of +1 isn't counted, since this method can't put a further, loosely held hole on the same footing as the trapped first one. If it is counted, then by r²SCAN's own states, at +2, +1, 0, −1 and −2, without the trapped one, (+1/0) lies 0.08 eV above the valence-band top. A carrier in a wide orbital is counted from its band edge there, and moves with it from r²SCAN to HSE06. The energy of so spread a hole depends on the cell. At its one k-point, the perfect crystal's highest filled level lies 0.07 eV below the valence-band top.", "By this method a hole also traps itself in the perfect crystal, by 0.91 eV, so no more than the rest of its depth binds it to the defect.", "These numbers aren't settled, and are only for information. Counted from the valence-band top, the runs put the level (0/−1) at 0.27 eV.", "O₂ is taken as no richer than at 1000 K and 1 bar, and all else is at 0 K. With the Fermi level less than 4.29 eV below the conduction-band bottom its energy is below zero, so it would form until it had pushed the Fermi level back.", "The size correction reaches 1.6 eV, so the energy at a charge of −2 is less sure. The charge −1 may not be stable, since its hole moves with a band edge that may lie far beyond HSE06's. Only the nearest neighbours are listed, so longer bonds may be left out. HSE06 often makes so wide a gap too narrow, by a few tenths of an eV or, in the widest, by over 2 eV, so levels may lie further from one edge or both than is given, and one just inside the true gap may be missed. The edges' error also passes into the formation energies of charged states, and of those with a shallow or localised carrier."]}, "run_times": {"this_property": ["Our DFT code, r²SCAN single point (21 atoms, 45 k-points): 14 s on 4 vCPUs (AMD EPYC).", "Our DFT code, HSE06 single point with band energies (21 atoms, 18 k-points, bands at 2 k-points): 75 s on 16 vCPUs (AMD EPYC).", "Our DFT code, r²SCAN single point with band energies (21 atoms, 80 k-points, bands at 4 k-points): 8 s on 16 vCPUs (AMD EPYC).", "Our DFT code, r²SCAN DFPT Γ-point phonons, permittivity and Born charges with their ground state (21 atoms, 45 k-points, further k-points of its own for the field's response): 46 s on 16 vCPUs (AMD EPYC).", "pydefect, finite-size charge corrections, 44 runs: 2 to 5 s each on 4 vCPUs, summing to 1.9 min.", "Its runs, timed or not, include those on the perfect crystal, and any on an element, but not those behind its hull of competing phases."]}}